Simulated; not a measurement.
{"formula": "C6H16N2O10Te2V2", "space_group": "P-1", "property": "orbital make-up of the electronic states", "method": {"name": "r²SCAN+rVV10, with Löwdin's projections of the states", "program": "our DFT code", "known_error": "In our tests on 61 crystals, our DFT code and VASP agreed within 0.05 eV on a centre and 1 point on a share nine times in ten, but another choice of orbitals often changes a share by 10 to 60% of itself, and typically moves a centre by 0.1 eV, or by 0.3 for an early metal's d and 0.7 for a metal's p."}, "notes": ["Our DFT code projects the states on free atoms' orbitals, made orthogonal by Löwdin's method, and our own script averages over energy, so counts and shares are approximate.", "A shell's centre is the mean energy of the middle 80% of its filled states, over all its element's atoms, and its marks are the means around their 10% and 90% points. Its count includes its share of the bonds, so a formally empty shell has one too.", "Energies are from the valence-band top, and states are counted down to −12 eV, or −17 for Te 5s. A shell may have gaps between its marks, so its centre is a mean and needn't be a level. Weight in a distant band can pull a mark far out, and the centre too.", "The shares of the highest filled and the lowest empty state are means over any states that are degenerate with them. Those within 0.3 eV can differ, since a flatter band nearby can outweigh that state.", "The rest of the states lies in shells that aren't named, such as most elements' outer s, or in no orbital, as between the atoms. Most metals' empty p shells aren't projected on, so their neighbours' counts and shares take in part of that weight.", "These states are calculated without spin–orbit coupling, which would split Te 5p.", "The remaining notes are on the crystal's structure and ground state.", "The gap in r²SCAN+rVV10 is typically 20 to 30% too narrow, by our tests."], "caution": "Some of these results are doubtful; see the notes after them.", "structure": {"cell": {"a": 6.69, "b": 6.973, "c": 8.59, "alpha": 70.92, "beta": 80.55, "gamma": 86.06}, "sites": [["N", "2i", 0.2131, 0.037, 0.4727], ["H", "2i", 0.0387, 0.2821, 0.3457], ["H", "2i", 0.1087, 0.9535, 0.2893], ["H", "2i", 0.1233, 0.3076, 0.5238], ["H", "2i", 0.2481, 0.6037, 0.3697], ["H", "2i", 0.2626, 0.9691, 0.5875], ["H", "2i", 0.3252, 0.6332, 0.5489], ["H", "2i", 0.3443, 0.0983, 0.3878], ["H", "2i", 0.4393, 0.7787, 0.3453], ["V", "2i", 0.1576, 0.2812, 0.935], ["C", "2i", 0.0616, 0.2033, 0.4742], ["C", "2i", 0.1368, 0.8769, 0.417], ["C", "2i", 0.2982, 0.7122, 0.4215], ["O", "2i", 0.0567, 0.7932, 0.9031], ["O", "2i", 0.067, 0.3748, 0.7625], ["O", "2i", 0.3083, 0.0722, 0.9384], ["O", "2i", 0.3054, 0.454, 0.9726], ["O", "2i", 0.4434, 0.8303, 0.7306], ["Te", "2i", 0.3345, 0.7586, 0.9498]], "relaxed_in": "r²SCAN+rVV10", "starting_structure": "a measured one from the Crystallography Open Database"}, "values": {"filled_shells": {"N 2p": {"electrons_per_atom": 3.6, "centre_eV": -6.59, "lower_mark_eV": -9.8, "upper_mark_eV": -2.4}, "H 1s": {"electrons_per_atom": 0.6, "centre_eV": -5.07, "lower_mark_eV": -10.1, "upper_mark_eV": -2.4}, "V 3d": {"electrons_per_atom": 3.0, "centre_eV": -3.09, "lower_mark_eV": -5.1, "upper_mark_eV": -1.6}, "C 2p": {"electrons_per_atom": 3.0, "centre_eV": -4.39, "lower_mark_eV": -8.0, "upper_mark_eV": -2.3}, "O 2p": {"electrons_per_atom": 4.9, "centre_eV": -2.23, "lower_mark_eV": -5.0, "upper_mark_eV": -0.6}, "Te 5s": {"electrons_per_atom": 1.4, "centre_eV": -7.53, "lower_mark_eV": -9.7, "upper_mark_eV": -0.4}, "Te 5p": {"electrons_per_atom": 1.8, "centre_eV": -4.01, "lower_mark_eV": -5.6, "upper_mark_eV": -0.7}}, "shares_within_0.3_eV_of_the_valence_band_top_percent": {"O 2p": 67, "Te 5s": 12, "Te 5p": 10, "V 3d": 4, "C 2p": 2, "H 1s": 1, "N 2p": 1, "the rest": 4}, "shares_within_0.3_eV_of_the_conduction_band_bottom_percent": {"V 3d": 63, "O 2p": 20, "Te 5p": 12, "the rest": 5}, "shares_of_the_highest_filled_state_percent": {"O 2p": 62, "Te 5s": 15, "Te 5p": 14, "C 2p": 2, "V 3d": 1, "N 2p": 1, "H 1s": 1, "the rest": 4}, "shares_of_the_lowest_empty_state_percent": {"V 3d": 62, "O 2p": 17, "Te 5p": 16, "the rest": 4}}, "ground_state": {"method": "r²SCAN+rVV10", "program": "our DFT code", "energy_above_hull_meV_per_atom": 161, "magnetic_order": "none"}, "notes_on_the_results": {"notes": ["What a shell has below the lowest energy that is counted, as in the 2s bands of N, O and F, is left out, so its count can be short. That limit may run through a band here, so the marks and centres of H 1s may depend on it."]}, "run_times": {"this_property": ["Our DFT code, r²SCAN+rVV10 single point with density of states (38 atoms, 48 k-points, 567-point k-mesh for the density of states): 82 s on 16 vCPUs (AMD EPYC)."]}}